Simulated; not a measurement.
{"material": "ZrO2 with Sr on 3.12% of the cation sites and compensating vacancies on 1.56% of the O sites, as a (001) film at -2% biaxial strain", "series": ["Fluorite oxides with 1 Sr on cation sites and 1 anion vacancy, in a cell of 32 formula units, as a (001) film at -2% strain: the host changes", "ZrO2 with 1 Sr on cation sites and 1 anion vacancy, in a cell of 32 formula units, as a (001) film: the strain changes", "ZrO2 with 1 X on cation sites and 1 anion vacancy, in a cell of 32 formula units, as a (001) film at -2% strain: the element X changes", "ZrO2 with n Sr on cation sites and n anion vacancies, in a cell of 32 formula units, as a (001) film at -2% strain: the number n changes"], "method": "Plane-wave PAW DFT in our DFT code, with static nuclei, in a neutral periodic cell of 32 formula units, Zr31SrO63. Structures were searched with the learned potential PET-MAD, which also proposed the steps, and relaxed on r²SCAN+rVV10's forces at the k-point (¼, ¼, ¼). Values in r²SCAN, PBEsol and LDA are each relaxed again in that functional, on its own lattice, and HSE06's are single points on the r²SCAN+rVV10 structures. Energies, gaps and charges are taken on four k-points that include Γ, after a search for lower electronic states, which also tries spin in the main method, and in the others if the gap is narrow. A gap is between the last filled and the first empty level there, a defect's included. The smooth cutoff is centred at 570 eV, or 510 eV in HSE06. The film is a bulk cell with no surfaces, whose plane is held at this strain from the same composition's stress-free polar phase (positive is tensile). It can stretch and shear out of that plane. The polar phase's long axis is a, its polar and spacer layers alternate along b, and its polar axis is c. Space groups are those of the pure oxides. The starting state was tested for a plateau by relaxing its atoms further, towards 0.001 eV/Å, and then its cell if they moved, and any fall of over 0.5 meV per formula unit was kept. The reversed states and any minimum on a route weren't tested so. The cations are in one fixed quasi-random arrangement. Coordinations are Hoppe's effective ones, with their weighted bond lengths. The dopants' and vacancies' sites aren't searched again in the reversed state, so it can differ in energy. Uniform reversal is a climbing elastic band on which the rows of anions along c are held in step, as is the ions' net shift along a and b. The atoms are otherwise free. A barrier is its top over the starting state. That top wasn't tested for a second unstable direction, so a lower way may lie beside it. The polarisation is half the charge that a reversal moves along c, by Berry phases. Those phases, and the images' and the reversed state's energies, are at (¼, ¼, ¼). The steepest slope is the field along c at which the band's own path would run downhill throughout. Nothing is relaxed in a field, so it only estimates the intrinsic coercive field. Real films switch by nuclei and moving walls, at lower fields. The free path holds no atoms, and its barrier depends on the cell's size. It was searched with PET-MAD, on which its way between the saddles rests. The other methods have only the saddle that is highest in the main one.", "known_errors": ["The checks against measurements give mean differences, for r²SCAN+rVV10 unless another method is named. Our marks were set beforehand. A value's is in brackets, and changes between compositions or stresses have to be within 50% of their size, with 80% going the right way.", "The polarisation by the tetragonal route, against spontaneous ones inferred from Y-doped HfO2 films: 12% off on 3 values (mark 20%). This met our marks.", "That polarisation, against √3 times the remanent one of (111) HfO2 films with Ce, Y or Zr: 2.1 times as large on 5 values (mark 20%); the changes are 46% off; 2 of 2 go the right way. This missed our marks. A remanent value counts only the part of a film that is polar and switches.", "The steepest slope of a uniform reversal's energy against its polarisation, on the route where it's least, against the coercive fields along c of (111) HfO2 films with Ce, Y or Zr: 7.7 times as large on 5 values (mark 50%). This missed our marks. Films switch by nuclei and moving walls.", "Barriers have no measured values. Other dopants weren't checked, nor the effects of vacancies or strain.", "VASP's r²SCAN+rVV10 differs by 4% on 22 barriers (of 74 meV per formula unit on average).", "In undoped crystals, on 24 barriers (of 106 meV per formula unit on average), the differences from the RPA are 5% for r²SCAN+rVV10, 7% for r²SCAN, 5% for PBEsol, 9% for LDA and 12% for HSE06.", "The free path is searched twice, the second time harder, and the lower sound one is kept. ", "Our DFT code warns that the Berry phases' mesh is coarse, but 2×2×4 k-points changed 15 polarisations by 0.3% at most.", "Another quasi-random arrangement of the dopants changed 48 uniform barriers by 11% on average, and 37 meV per formula unit at most."], "doubts": ["Some of these results are doubtful; see the notes after them."], "starting_state": {"r²SCAN+rVV10": {"a_b_c_A": [5.176, 4.965, 5.176], "angles_deg": [90.0, 90.1, 90.0], "volume_per_cation_site_A3": 33.25, "by_element": {"Sr": {"coordination": 6.2, "bond_A": 2.429, "bader_charge_e": 1.59}, "Zr": {"coordination": 6.7, "bond_A": 2.128, "bader_charge_e": 2.68}, "O": {"coordination": 3.4, "bond_A": 2.128, "bader_charge_e": -1.34}}, "mean_anion_shifts_from_fluorite_A": {"tetragonal_along_a": 0.34, "polar_along_c": 0.299, "antipolar_along_c": 0.297}, "mean_stress_in_the_plane_GPa": -9.2}, "gap_eV": {"r²SCAN+rVV10": 4.06, "HSE06": 5.17}}, "uniform_reversal": {"by the tetragonal structure": {"motion": "The threefold oxygens go back through their fluorite sites, and the same layers end polar.", "barrier_meV_per_formula_unit": {"r²SCAN+rVV10": 40.7, "r²SCAN": 40.3, "PBEsol": 36.7, "HSE06": 36.0}, "polarisation_uC_per_cm2": {"r²SCAN+rVV10": 52.7, "r²SCAN": 51.7, "PBEsol": 53.1}, "steepest_slope_as_a_field_there_and_back_MV_per_cm": {"r²SCAN+rVV10": [8.9, 5.6], "r²SCAN": [8.7, 4.4], "PBEsol": [8.5, 5.4]}, "reversed_state's_energy_meV_per_formula_unit": {"r²SCAN+rVV10": 32.6, "r²SCAN": 30.7, "PBEsol": 28.5}, "r²SCAN+rVV10": {"tetragonal_minimum": "yes", "anions'_mean_travel_against_the_cations_A": 0.541, "effective_charge_of_an_anion_over_that_travel_e": -2.05, "images": {"charge_switched_uC_per_cm2": [0.0, 7.0, 14.2, 21.6, 28.3, 41.1, 53.9, 65.0, 76.1, 88.2, 93.0, 99.2, 105.4], "energy_meV_per_formula_unit": [0.0, 6.3, 19.1, 29.4, 32.6, 23.8, 13.8, 20.8, 33.7, 40.6, 39.4, 35.4, 32.6], "largest_force_left_eV_per_A": 0.03}}, "top": {"r²SCAN+rVV10": {"a_b_c_A": [5.176, 4.965, 5.179], "angles_deg": [90.8, 90.0, 90.0], "volume_per_cation_site_A3": 33.26, "by_element": {"Sr": {"coordination": 6.8, "bond_A": 2.391, "bader_charge_e": 1.58}, "Zr": {"coordination": 6.6, "bond_A": 2.127, "bader_charge_e": 2.69}, "O": {"coordination": 3.3, "bond_A": 2.131, "bader_charge_e": -1.35}}, "mean_anion_shifts_from_fluorite_A": {"tetragonal_along_a": 0.282, "polar_along_c": -0.147, "antipolar_along_c": -0.122}, "mean_stress_in_the_plane_GPa": -9.9}, "gap_eV": {"r²SCAN+rVV10": 4.16, "HSE06": 5.28}}}, "with the layers changing roles": {"motion": "The spacer layers turn polar as the polar ones turn into spacers. Halfway is the Pbcn structure, or the tetragonal one where the antipolar shift vanishes.", "barrier_meV_per_formula_unit": {"r²SCAN+rVV10": 52.7, "r²SCAN": 50.8, "PBEsol": 48.4, "LDA": 44.5, "HSE06": 47.5}, "polarisation_uC_per_cm2": {"r²SCAN+rVV10": 55.2, "r²SCAN": 53.6, "PBEsol": 55.4, "LDA": 56.1}, "steepest_slope_as_a_field_there_and_back_MV_per_cm": {"r²SCAN+rVV10": [9.3, 7.5], "r²SCAN": [9.1, 7.3], "PBEsol": [8.6, 6.8], "LDA": [10.2, 7.1]}, "reversed_state's_energy_meV_per_formula_unit": {"r²SCAN+rVV10": 28.2, "r²SCAN": 26.7, "PBEsol": 26.4, "LDA": 27.7}, "antipolar_shift_near_halfway_A": {"r²SCAN+rVV10": 0.01, "r²SCAN": 0.01, "PBEsol": 0.01, "LDA": 0.01}, "r²SCAN+rVV10": {"anions'_mean_travel_against_the_cations_A": 0.568, "effective_charge_of_an_anion_over_that_travel_e": -2.05, "images": {"charge_switched_uC_per_cm2": [0.0, 11.6, 22.8, 33.3, 42.6, 50.5, 55.8, 61.2, 68.1, 77.0, 86.9, 99.0, 110.3], "energy_meV_per_formula_unit": [0.0, 14.6, 33.5, 37.2, 30.2, 23.4, 21.6, 23.2, 31.3, 45.0, 52.5, 40.9, 28.2], "largest_force_left_eV_per_A": 0.03}}, "top": {"r²SCAN+rVV10": {"a_b_c_A": [5.176, 4.965, 5.183], "angles_deg": [90.5, 89.9, 90.0], "volume_per_cation_site_A3": 33.3, "by_element": {"Sr": {"coordination": 6.7, "bond_A": 2.402, "bader_charge_e": 1.58}, "Zr": {"coordination": 6.5, "bond_A": 2.123, "bader_charge_e": 2.69}, "O": {"coordination": 3.3, "bond_A": 2.127, "bader_charge_e": -1.35}}, "mean_anion_shifts_from_fluorite_A": {"tetragonal_along_a": 0.284, "polar_along_c": -0.139, "antipolar_along_c": 0.132}, "mean_stress_in_the_plane_GPa": -10.1}, "gap_eV": {"r²SCAN+rVV10": 4.14, "HSE06": 5.25}}}, "across the cation planes": {"motion": "The threefold oxygens go on through a plane of cations, by the Pbcm structure. That moves charge the opposite way to the other two routes.", "barrier_meV_per_formula_unit": {"r²SCAN+rVV10": 115.2, "r²SCAN": 124.7, "PBEsol": 116.4, "HSE06": 140.8}, "polarisation_uC_per_cm2": {"r²SCAN+rVV10": 62.6, "r²SCAN": 63.5, "PBEsol": 63.1, "LDA": 64.2}, "steepest_slope_as_a_field_there_and_back_MV_per_cm": {"r²SCAN+rVV10": [15.4, 17.3], "r²SCAN": [15.9, 17.4], "PBEsol": [16.2, 17.7]}, "reversed_state's_energy_meV_per_formula_unit": {"r²SCAN+rVV10": -0.1, "r²SCAN": -0.1, "PBEsol": -0.1, "LDA": -0.2}, "no_field": "In LDA the band takes another way, or is too irregular for one.", "r²SCAN+rVV10": {"anions'_mean_travel_against_the_cations_A": 0.674, "effective_charge_of_an_anion_over_that_travel_e": -1.96, "images": {"charge_switched_uC_per_cm2": [0.0, 8.0, 18.5, 32.1, 49.8, 71.4, 84.5, 96.9, 107.8, 117.2, 125.2], "energy_meV_per_formula_unit": [0.0, 7.4, 33.2, 75.8, 108.9, 115.2, 104.4, 72.6, 33.9, 7.3, -0.1], "largest_force_left_eV_per_A": 0.05}}, "top": {"r²SCAN+rVV10": {"a_b_c_A": [5.176, 4.965, 5.136], "angles_deg": [89.6, 89.8, 90.0], "volume_per_cation_site_A3": 32.99, "by_element": {"Sr": {"coordination": 6.0, "bond_A": 2.44, "bader_charge_e": 1.58}, "Zr": {"coordination": 6.2, "bond_A": 2.119, "bader_charge_e": 2.67}, "O": {"coordination": 3.1, "bond_A": 2.112, "bader_charge_e": -1.34}}, "mean_anion_shifts_from_fluorite_A": {"tetragonal_along_a": 0.37, "polar_along_c": 0.678, "antipolar_along_c": 0.672}, "mean_stress_in_the_plane_GPa": -5.7}, "gap_eV": {"r²SCAN+rVV10": 3.72, "HSE06": 4.83}}}}, "easiest_uniform_route": {"r²SCAN+rVV10": "by the tetragonal structure", "r²SCAN": "by the tetragonal structure", "PBEsol": "by the tetragonal structure", "HSE06": "by the tetragonal structure"}, "lowest_free_path_found": {"search": "PET-MAD relaxed 14 paths, towards 3 reversed states. The one that was kept, by its r²SCAN+rVV10 top, began as the route across the cation planes, taken by single rows of oxygen. It has 7 high summits in PET-MAD, of which r²SCAN+rVV10 refined 1.", "barrier_meV_per_formula_unit": {"r²SCAN+rVV10": 25.3, "r²SCAN": 25.9, "PBEsol": 24.4, "LDA": 26.9, "HSE06": 28.9}, "PET-MAD": {"deepest_well_on_the_way_under_both_polar_states_meV_per_formula_unit": 27}, "r²SCAN+rVV10": {"barrier_eV_per_cell": 0.81, "barrier_over_the_lowest_uniform_one": 0.62, "rows_of_oxygen_at_the_top": {"under a fifth of the way": 7, "on their way": 1, "over four fifths of the way": 0}}, "top": {"r²SCAN+rVV10": {"a_b_c_A": [5.176, 4.965, 5.185], "angles_deg": [88.8, 89.9, 90.0], "volume_per_cation_site_A3": 33.3, "by_element": {"Sr": {"coordination": 6.2, "bond_A": 2.432, "bader_charge_e": 1.59}, "Zr": {"coordination": 6.5, "bond_A": 2.125, "bader_charge_e": 2.68}, "O": {"coordination": 3.3, "bond_A": 2.124, "bader_charge_e": -1.34}}, "mean_anion_shifts_from_fluorite_A": {"tetragonal_along_a": 0.34, "polar_along_c": 0.374, "antipolar_along_c": 0.38}, "mean_stress_in_the_plane_GPa": -8.3}, "gap_eV": {"r²SCAN+rVV10": 4.1, "HSE06": 5.23}}}, "changes": {"from": "ZrO2 with Sr on 3.12% of the cation sites and compensating vacancies on 1.56% of the O sites, as a (001) film at 0% biaxial strain", "the barrier to uniform reversal by the tetragonal structure, in meV per formula unit": {"r²SCAN+rVV10": 1.8, "PBEsol": -0.4, "HSE06": 0.5, "methods_agree_on_the_sign": "too close to tell among these, but there is no value in r²SCAN and LDA", "note": "The other case's record lists a doubt on this."}, "the barrier to uniform reversal with the layers changing roles, in meV per formula unit": {"r²SCAN+rVV10": 6.2, "r²SCAN": 7.1, "PBEsol": 3.5, "LDA": 0.4, "HSE06": 4.6, "methods_agree_on_the_sign": "too close to tell"}, "the barrier to uniform reversal across the cation planes, in meV per formula unit": {"r²SCAN+rVV10": -15.4, "r²SCAN": -17.8, "PBEsol": -18.7, "HSE06": -21.1, "methods_agree_on_the_sign": "yes among these, but there is no value in LDA"}, "the barrier on the lowest free path found, in meV per formula unit": {"r²SCAN+rVV10": -6.7, "r²SCAN": -6.2, "PBEsol": -4.2, "LDA": -4.8, "HSE06": -5.7, "methods_agree_on_the_sign": "yes"}, "the polarisation that reverses by the tetragonal structure, in μC/cm²": {"r²SCAN+rVV10": 4.6, "r²SCAN": 5.4, "PBEsol": 4.2, "methods_agree_on_the_sign": "yes among these, but there is no value in LDA"}, "the polarisation that reverses across the cation planes, in μC/cm²": {"r²SCAN+rVV10": -1.9, "r²SCAN": -2.4, "PBEsol": -1.5, "LDA": -0.4, "methods_agree_on_the_sign": "yes"}}, "r²SCAN+rVV10_structure_at_the_top_by_the_tetragonal_structure": {"cell_A": [[10.352, 0.0, 0.0], [0.0, 9.929, 0.0], [-0.004, -0.148, 10.357]], "fractional_positions": {"Sr": "0.9915 0.9944 0.0206", "Zr": "0.9985 0.0044 0.5296; 0.0084 0.2390 0.2746; 0.0117 0.2465 0.7764; 0.9905 0.5077 0.0304; 0.9936 0.4978 0.5202; 0.0055 0.7494 0.2843; 0.0224 0.7325 0.7671; 0.2511 0.9991 0.2728; 0.2613 0.0099 0.7808; 0.2369 0.2456 0.0280; 0.2415 0.2476 0.5270; 0.2578 0.5080 0.2813; 0.2681 0.5099 0.7844; 0.2360 0.7440 0.0351; 0.2446 0.7516 0.5300; 0.4895 0.0090 0.0300; 0.4889 0.0071 0.5263; 0.5050 0.2444 0.2782; 0.5117 0.2520 0.7785; 0.4880 0.5099 0.0348; 0.4917 0.5088 0.5298; 0.5109 0.7453 0.2855; 0.5210 0.7483 0.7833; 0.7561 0.0079 0.2799; 0.7461 0.0153 0.7650; 0.7378 0.2404 0.0280; 0.7423 0.2512 0.5229; 0.7591 0.5038 0.2787; 0.7660 0.5104 0.7804; 0.7367 0.7421 0.0407; 0.7501 0.7529 0.5311", "O": "0.1433 0.1214 0.1551; 0.1063 0.1168 0.3994; 0.1458 0.1127 0.6445; 0.1195 0.1238 0.8871; 0.0742 0.3525 0.1181; 0.1614 0.3633 0.3766; 0.0812 0.3527 0.6199; 0.1742 0.3613 0.8710; 0.1366 0.6077 0.1515; 0.1093 0.6201 0.4031; 0.1480 0.6148 0.6535; 0.1176 0.6138 0.9030; 0.1073 0.8556 0.1565; 0.1564 0.8694 0.3942; 0.0950 0.8593 0.6324; 0.1535 0.8618 0.8803; 0.3875 0.1417 0.1501; 0.3562 0.1366 0.3994; 0.3927 0.1430 0.6505; 0.3630 0.1440 0.9018; 0.3280 0.4025 0.1199; 0.4149 0.3973 0.3727; 0.3316 0.4025 0.6213; 0.4261 0.4062 0.8710; 0.3860 0.6446 0.1546; 0.3596 0.6392 0.4020; 0.4010 0.6456 0.6531; 0.3666 0.6479 0.9042; 0.3364 0.9016 0.1141; 0.4081 0.8930 0.3744; 0.3408 0.8991 0.6236; 0.4234 0.9022 0.8668; 0.6353 0.1078 0.1483; 0.6059 0.1160 0.3975; 0.6393 0.1249 0.6434; 0.6061 0.1169 0.8970; 0.5771 0.3510 0.1188; 0.6639 0.3567 0.3708; 0.5837 0.3640 0.6235; 0.6774 0.3550 0.8667; 0.6344 0.6101 0.1583; 0.6115 0.6167 0.4062; 0.6509 0.6247 0.6554; 0.6170 0.6149 0.9070; 0.5813 0.8538 0.1277; 0.6577 0.8632 0.3876; 0.5990 0.8747 0.6389; 0.6892 0.8646 0.8860; 0.8731 0.1482 0.1601; 0.8598 0.1308 0.4050; 0.8911 0.1347 0.6474; 0.8558 0.1350 0.8894; 0.8233 0.4060 0.1076; 0.9113 0.3896 0.3690; 0.8325 0.3966 0.6205; 0.9264 0.4093 0.8635; 0.8900 0.6351 0.1569; 0.8568 0.6313 0.4050; 0.9007 0.6292 0.6477; 0.8713 0.6648 0.9014; 0.8356 0.8796 0.1458; 0.9027 0.8827 0.3961; 0.8553 0.8803 0.6578"}}, "notes_on_the_results": {"doubts": ["In LDA, the reversed state of the route by the tetragonal structure relaxed to a structure nearer to the tetragonal phase. It ended 0.13 Å rms from the pure tetragonal phase, with 0 atoms over 0.7 Å from its sites, and 8% of the way to the polar phase.", "In LDA the band across the cation planes settled on another way than in r²SCAN+rVV10, so its top (116.9 meV per formula unit) isn't counted as this route's barrier.", "In PET-MAD the free path passes through a structure 27 meV per formula unit below both polar states. The barrier that is given counts from the start, and the climb out of that structure is larger."]}, "run_times": ["tighter r²SCAN+rVV10 relaxations of the phases in our DFT code, 6 runs (95 atoms): 40 to 136 s each on 8 vCPUs (AMD EPYC, Intel Xeon).", "one route's r²SCAN+rVV10 relaxations and elastic bands in our DFT code, with starts and steps from PET-MAD, 3 runs (95 atoms): 1,135 to 3,174 s each on 8 vCPUs (AMD EPYC, Intel Xeon).", "a search for paths with PET-MAD, and its r²SCAN+rVV10 saddles in our DFT code, 2 runs (95 atoms): 773 to 2,211 s each on 16 vCPUs (Intel Xeon).", "r²SCAN+rVV10 single points in our DFT code, with a search for lower electronic states and Bader charges (95 atoms): 5,330 s on 8 vCPUs (Intel Xeon).", "the phases, bands and saddle relaxed again in r²SCAN, in our DFT code, with steps from PET-MAD (95 atoms): 3,801 s on 8 vCPUs (Intel Xeon).", "tighter r²SCAN relaxations of the phases in our DFT code (95 atoms): 430 s on 8 vCPUs (AMD EPYC).", "r²SCAN single points in our DFT code, with a search for lower electronic states (95 atoms): 1,005 s on 8 vCPUs (Intel Xeon).", "the phases, bands and saddle relaxed again in PBEsol, in our DFT code, with steps from PET-MAD (95 atoms): 3,752 s on 8 vCPUs (Intel Xeon).", "tighter PBEsol relaxations of the phases in our DFT code (95 atoms): 538 s on 8 vCPUs (Intel Xeon).", "PBEsol single points in our DFT code, with a search for lower electronic states (95 atoms): 425 s on 8 vCPUs (Intel Xeon).", "the phases, bands and saddle relaxed again in LDA, in our DFT code, with steps from PET-MAD (95 atoms): 3,089 s on 8 vCPUs (Intel Xeon).", "tighter LDA relaxations of the phases in our DFT code (95 atoms): 132 s on 8 vCPUs (AMD EPYC).", "LDA single points in our DFT code, with a search for lower electronic states (95 atoms): 205 s on 8 vCPUs (Intel Xeon).", "HSE06 single points in our DFT code, with a search for lower electronic states (95 atoms): 1,858 s on 16 vCPUs (Intel Xeon).", "r²SCAN+rVV10 single points in our DFT code, with a search for lower electronic states and Berry phases (95 atoms): 2,726 s on 8 vCPUs (Intel Xeon).", "r²SCAN single points in our DFT code, with a search for lower electronic states and Berry phases (95 atoms): 3,687 s on 8 vCPUs (Intel Xeon).", "PBEsol single points in our DFT code, with a search for lower electronic states and Berry phases (95 atoms): 1,141 s on 8 vCPUs (Intel Xeon).", "LDA single points in our DFT code, with a search for lower electronic states and Berry phases (95 atoms): 457 s on 8 vCPUs (Intel Xeon)."]}